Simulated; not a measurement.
{"formula": "Ba2AgPtO6", "space_group": "I4/m", "property": "Bader charges", "method": {"name": "r²SCAN, with Bader's analysis of the density", "program": "our DFT code", "known_error": "In our tests on over 100 crystals, our DFT code's and VASP's mean charges of an element differed by 0.01 e in the median, and by about 0.3 e at most, in perchlorates, where our DFT code's match a calculation with all the electrons."}, "notes": ["Sites are numbered by element in the order of the structure's list, and are given only where an element's atoms differ by 0.05 e or more.", "A Bader charge is not an oxidation state: in a salt it's usually smaller, and in an alloy it also counts how the atoms share the space.", "Our own script averages the atoms' charges, and gives any maximum of the density on a bond between two like atoms of a non-metal or metalloid to those atoms.", "Electrons between the atoms, as in an electride, count as an atom's unless the density has a maximum there.", "The values leave out spin–orbit coupling.", "The remaining notes are on the crystal's structure and ground state.", "Without a U, r²SCAN can turn an insulating oxide or halide with moments into a metal.", "The magnetic orders were compared without spin–orbit coupling, which is strong on Pt, and can change which is lowest.", "r²SCAN can give a metal moments that are too large, or that the real one lacks, and can choose the wrong order."], "values": {"mean_charges_e": {"Ag": 1.01, "Ba": 1.62, "Pt": 1.92, "O": -1.03}, "charges_of_unlike_sites_e": {"O1": -1.06, "O2": -1.01}, "mean_basin_volumes_Å3": {"Ag": 14.3, "Ba": 22.2, "Pt": 11.1, "O": 12.5}}, "structure": {"cell": {"a": 5.716, "c": 8.877}, "sites": [["Ag", "2a", 0, 0, 0], ["Ba", "4d", 0, 0.5, 0.25], ["Pt", "2b", 0, 0, 0.5], ["O", "4e", 0, 0, 0.2804], ["O", "8h", 0.2094, 0.3166, 0]], "relaxed_in": "r²SCAN", "starting_structure": "a calculated one from the Alexandria database"}, "ground_state": {"method": "r²SCAN", "program": "our DFT code", "energy_above_hull_meV_per_atom": 85, "magnetic_order": "ferromagnetic"}, "notes_on_the_results": {"notes": ["The remaining notes are on the crystal's structure and ground state.", "The crystal's relaxation began in space group P2_1/c with 20 atoms in the primitive cell, and ended within 0.03 Å of the higher symmetry of space group I4/m."]}, "run_times": {"this_property": ["Our DFT code, r²SCAN single point with Bader charges (40 atoms, 144 k-points, spin-polarised): 5.7 min on 16 vCPUs (AMD EPYC)."]}}